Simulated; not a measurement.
{"material": "amorphous In₂O₃", "nominal_atomic_percent": {"In": 40.0, "O": 60.0}, "how_its_cells_were_made": "The learned potential PET-MAD-S 1.6 cooled 6 melts of about 100 atoms (starting temperature 3200 to 3800 K) at 70 to 630 K/ps, with its pressure corrected to DFT's, to 45% of their starting temperature, and then to 300 K in a few ps. VASP, in r²SCAN+rVV10 without spin, then relaxed each glass's atoms and volume at 0 K. Springs kept the hot anions from pairing. So fast a quench leaves more disorder than a real glass has, and the composition may really crystallise or unmix.", "cell": "Number 5 of 6. One cell's values scatter about the glass's.", "atoms_in_the_cell": {"In": 40, "O": 60}, "structure": {"method": "A learned potential's quench, last relaxed in r²SCAN+rVV10 by our DFT code.", "cubic_cell_side_angstrom": 11.023, "positions_angstrom": {"In": [[4.27, 8.61, 3.49], [3.82, 4.98, 6.77], [9.99, 1.98, 5.1], [6.3, 8.31, 6.51], [8.95, 8.22, 4.11], [3.69, 8.09, 9.5], [1.41, 1.33, 2.16], [9.42, 10.06, 0.48], [4.23, 6.08, 0.91], [1.45, 4.78, 0.8], [9.95, 6.9, 10.66], [9.8, 2.23, 0.76], [10.04, 8.59, 7.55], [4.03, 10.11, 0.76], [0.98, 7.96, 2.06], [1.46, 0.05, 9.84], [1.46, 5.76, 8.84], [0.5, 10.36, 5.01], [7.16, 10.89, 2.9], [7.05, 1.19, 10.35], [9.89, 0.67, 8.05], [7.24, 4.27, 0.51], [6.97, 9.23, 9.3], [5.96, 5.64, 4.06], [3.82, 1.47, 4.92], [6.66, 3.0, 7.09], [10.0, 4.96, 2.97], [8.44, 5.37, 5.76], [6.92, 6.05, 8.76], [7.24, 2.89, 3.5], [2.47, 4.49, 3.92], [4.65, 0.37, 8.17], [1.55, 2.66, 7.57], [6.71, 8.15, 1.39], [7.49, 0.09, 6.0], [9.77, 4.01, 8.92], [4.54, 3.6, 9.71], [2.82, 8.89, 6.41], [0.59, 6.37, 6.06], [4.46, 2.53, 1.79]], "O": [[10.96, 2.23, 9.0], [8.31, 6.23, 3.55], [5.6, 1.46, 3.27], [5.51, 9.81, 2.25], [5.52, 7.62, 8.5], [0.83, 8.59, 6.2], [7.2, 9.39, 4.77], [0.02, 10.13, 8.71], [2.56, 5.92, 2.23], [8.06, 8.31, 10.85], [8.5, 2.84, 10.27], [8.48, 10.84, 9.57], [8.21, 0.72, 1.18], [6.38, 10.19, 7.5], [2.91, 2.55, 3.27], [2.51, 9.49, 10.57], [0.07, 0.88, 3.64], [8.17, 4.57, 7.68], [5.7, 5.33, 10.56], [0.36, 1.25, 6.41], [8.04, 7.92, 7.98], [10.86, 6.2, 1.54], [2.7, 9.06, 2.33], [4.5, 8.3, 5.43], [5.56, 10.62, 10.22], [5.42, 7.02, 2.6], [5.47, 4.6, 7.93], [4.9, 8.05, 0.25], [10.82, 7.07, 8.73], [9.52, 10.24, 6.25], [10.9, 8.82, 3.62], [0.68, 5.39, 4.26], [8.42, 5.55, 10.25], [2.78, 1.27, 8.72], [2.87, 3.18, 5.9], [5.42, 1.28, 6.22], [0.11, 0.58, 0.52], [5.9, 4.25, 2.41], [3.14, 0.96, 1.08], [10.86, 8.62, 0.43], [4.01, 5.51, 4.79], [0.29, 4.59, 7.32], [2.5, 6.65, 7.12], [3.41, 3.95, 0.51], [3.57, 9.63, 8.09], [8.62, 3.59, 1.97], [8.32, 9.21, 2.3], [5.81, 2.05, 8.78], [0.14, 4.87, 10.25], [0.39, 3.23, 1.82], [6.65, 6.43, 5.86], [2.68, 6.48, 10.39], [8.45, 1.78, 6.91], [5.86, 2.61, 0.27], [9.66, 7.08, 5.86], [2.84, 4.13, 8.55], [2.7, 10.68, 5.07], [9.36, 3.83, 4.62], [6.7, 3.9, 5.19], [8.2, 1.14, 4.23]]}}, "density": {"method": "The volume that VASP's r²SCAN+rVV10 gave after the learned potential's quench.", "known_error": "It was 4% from the measured density (root mean square) in 45 oxide glasses and dense films.", "g_per_cm3": 6.88}, "thermal_conductivity": {"method": "Calculated by the harmonic theory of Allen and Feldman, in r²SCAN+rVV10 without spin, by our plane-wave PAW DFT code. That relaxed the cell's atoms again at its volume, to 0.003 eV/Å, and found its force constants by perturbation theory, at 500 eV and Γ. They were interpolated to 4×4×4 wavevectors, with the long-ranged forces of the Born charges. A mode's diffusivity sums its couplings to the others by the heat flux, and we gave that sum's delta function a Gaussian's standard deviation of 0.97 meV, which is four spacings of the lower half of the modes. The modes have Bose–Einstein statistics, and the structure is frozen at every temperature. Anharmonicity, the long free paths of sound waves, any electrons' heat and a film's interfaces are left out.", "known_error": "It usually reads low, and it failed its check on films. For about 55 bulk oxide glasses at room temperature, it gave a median 0.8 of the measured value, and 0.65 to 1.1 for eight in ten. About a quarter of those were measured as diffusivities, which we multiplied by our own heat capacities. For 19 oxide and nitride films the median was 0.8 too, but that range was 0.5 to 1.6, and it predicted the changes between one laboratory's films no better than assuming none. In–Zn and In–Ga–Zn oxides read 0.45 to 0.75, and no oxide of Hf or Zr could be checked. Other temperatures are nearly unchecked, and the cold values can be much lower still, as Si₃N₄'s was at 100 K.", "at_300_k_w_per_m_k": 0.81, "along_x_y_and_z_at_300_k_w_per_m_k": [0.802, 0.82, 0.807], "by_temperature_w_per_m_k": {"100 K": 0.459, "150 K": 0.601, "200 K": 0.699, "250 K": 0.765, "300 K": 0.81, "400 K": 0.863, "500 K": 0.891, "600 K": 0.907}}, "dielectric_response": {"method": "Perturbation theory in r²SCAN+rVV10 by our DFT code, on a shifted 2×2×2 mesh, with the ions' part from the harmonic modes at Γ. One soft mode can dominate that part in a cell.", "known_error": "These weren't themselves checked against measurements. In 356 oxide cells both constants were a median 2% above those of a method in VASP, whose static constant erred by about 25% against measured oxides. That one was 1.6 to 1.8 times too high for five of nine films with much La or Zr, and only 0.4 to 0.6 of the four highest measured constants, those of Nb₂O₅, SrTa₂O₆, LaLuO₃ and a bismuth borate.", "electronic_dielectric_constant": 4.57, "static_dielectric_constant": 16.4, "mean_born_charges_e": {"In": 3.26, "O": -2.17}}, "notes_on_the_results": {"remarks": ["3 of the 6 melts showed Bragg peaks at first, and ended amorphous only when cooled again, faster."]}, "run_times": ["r²SCAN+rVV10 relaxation, perturbation theory with a field and Allen–Feldman sums in our DFT code (100 atoms): 763 s on 16 vCPUs (AMD EPYC)."]}